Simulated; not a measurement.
{"formula": "SrHfTe3", "space_group": "Pnma", "property": "plasma frequency and Fermi velocity", "method": {"name": "r²SCAN+rVV10", "program": "The DFT code and BoltzTraP2 26.3.1", "known_error": "In our tests on 28 metals, its plasma frequencies missed the measured ones by 13% in the median and were mostly too high, most of all in the magnets Fe and FeSn, at 1.7 and 2.6 times the measured."}, "notes": ["BoltzTraP2 interpolated the bands from 2852 irreducible k-points. The sums over the Fermi surface are at 300 K, without spin–orbit coupling. The plasma frequency is Drude's, unscreened. All electrons are taken to have one mean free path λ, which isn't calculated. Correlations that make electrons heavier are left out.", "The remaining notes are on the crystal's structure and ground state.", "The ground state's band edges weren't searched for again with spin–orbit coupling, so its gap with that may be too wide. The ground state's two gaps alone don't show whether spin–orbit coupling has inverted the bands."], "caution": "Some of these results are doubtful; see the notes after them.", "structure": {"cell": {"a": 9.683, "b": 4.201, "c": 15.567}, "sites": [["Sr", "4c", 0.0547, 0.25, 0.1772], ["Hf", "4c", 0.3327, 0.25, 0.9451], ["Te", "4c", 0.2136, 0.25, 0.7811], ["Te", "4c", 0.3415, 0.25, 0.5125], ["Te", "4c", 0.4795, 0.25, 0.1085]], "relaxed_in": "r²SCAN+rVV10", "starting_structure": "a calculated one from the Alexandria database"}, "values": {"plasma_frequency_eV": 0.38, "rms_fermi_velocity_1e5_m_per_s": 2.37, "resistivity_times_mean_free_path_1e-16_ohm_m2": 896, "lowest_plasma_frequency_eV": 0.2, "highest_plasma_frequency_eV": 0.49, "resistivity_times_mean_free_path_along_best_axis_1e-16_ohm_m2": 571, "resistivity_times_mean_free_path_along_worst_axis_1e-16_ohm_m2": null}, "ground_state": {"method": "r²SCAN+rVV10", "program": "dft", "energy_above_hull_meV_per_atom": 55, "magnetic_order": "none"}, "notes_on_the_results": {"notes": ["The plasma frequency is 0.49 eV along b, 0.39 along a and 0.20 along c, with a root mean square of 0.38. On their own k-mesh, these sums have 0.031 states per eV and atom at the Fermi level.", "The resistivity times λ is 571 × 10⁻¹⁶ Ω m² along b, 847 along a and 2400 along c, with a harmonic mean of 896. A product of over 999 isn't given as a value, since it is only rough, and the k-mesh's noise can make it far too low.", "A plasma frequency under 0.2 eV may be mostly the k-mesh's noise.", "In this method it has few carriers, whose number rests on a slight overlap of the bands, so these figures are only rough.", "The remaining notes are on the crystal's structure and ground state.", "The ground state's bands, in r²SCAN+rVV10, touch or overlap only slightly, and that functional can close a real gap."]}, "run_times": {"this_property": ["r²SCAN+rVV10 single point with band energies, 14 runs (20 atoms, 42 k-points): from 39 s (bands at 36 k-points) to 4.6 min (bands at 951 k-points) on 16 vCPUs, summing to 37 min.", "BoltzTraP2, band interpolation and Boltzmann transport, 6 runs (20 atoms): from 2 s (5 bands, 36 irreducible k-points) to 45 s (8 bands, 2,852 irreducible k-points) on 4 vCPUs (AMD EPYC), summing to 66 s.", "Together these used 9.9 vCPU-hours."]}}